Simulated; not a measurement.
{"formula": "Sc3Ir2Zn3", "space_group": "P-62m", "property": "plasma frequency and Fermi velocity", "method": {"name": "r²SCAN", "program": "The DFT code and BoltzTraP2 26.3.1", "known_error": "In our tests on 28 metals, its plasma frequencies missed the measured ones by 13% in the median and were mostly too high, most of all in the magnets Fe and FeSn, at 1.7 and 2.6 times the measured."}, "notes": ["BoltzTraP2 interpolated the bands from 336 irreducible k-points. The sums over the Fermi surface are at 300 K, without spin–orbit coupling. The plasma frequency is Drude's, unscreened. All electrons are taken to have one mean free path λ, which isn't calculated. Correlations that make electrons heavier are left out."], "values": {"plasma_frequency_eV": 4.28, "rms_fermi_velocity_1e5_m_per_s": 4.06, "resistivity_times_mean_free_path_1e-16_ohm_m2": 11.9, "lowest_plasma_frequency_eV": 3.91, "highest_plasma_frequency_eV": 4.46, "resistivity_times_mean_free_path_along_best_axis_1e-16_ohm_m2": 11.4, "resistivity_times_mean_free_path_along_worst_axis_1e-16_ohm_m2": 12.9}, "structure": {"cell": {"a": 6.836, "c": 3.508}, "sites": [["Sc", "3f", 0.4145, 0, 0], ["Ir", "2d", "1/3", "2/3", 0.5], ["Zn", "3g", 0.7722, 0, 0.5]], "relaxed_in": "r²SCAN", "starting_structure": "a calculated one from the Alexandria database"}, "ground_state": {"method": "r²SCAN", "program": "dft", "energy_above_hull_meV_per_atom": 121, "magnetic_order": "none"}, "notes_on_the_results": {"notes": ["The plasma frequency is 4.46 eV in the ab plane and 3.91 along c, with a root mean square of 4.28. On their own k-mesh, these sums have 0.76 states per eV and atom at the Fermi level.", "The resistivity times λ is 11.4 × 10⁻¹⁶ Ω m² in the ab plane and 12.9 along c, with a harmonic mean of 11.9."]}, "run_times": {"this_property": ["r²SCAN single point with band energies, 2 runs (8 atoms, 396 k-points): 16 s (bands at 56 k-points) and 21 s (bands at 140 k-points) on 4 vCPUs (AMD EPYC).", "r²SCAN single point with band energies, 3 runs (8 atoms, 396 k-points): from 11 s (bands at 336 k-points) to 17 s (bands at 320 k-points) on 16 vCPUs, summing to 43 s.", "BoltzTraP2, band interpolation and Boltzmann transport, 3 runs (8 atoms, 7 bands): from 6 s (56 irreducible k-points) to 8 s (336 irreducible k-points) on 4 vCPUs (Intel Xeon), summing to 22 s.", "Together these used 15 vCPU-minutes."]}}